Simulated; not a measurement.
{"formula": "(O2)PtF6", "space_group": "R-3", "property": "magnetic ground state among collinear orders", "method": {"name": "r²SCAN+rVV10", "program": "dft", "known_error": "On oxides and halides that come out as metals without a U in our tests, it told rightly whether a magnet has a net moment or is an antiferromagnet in 25 of 44, and gave moments to 32 of 38 that have no magnetic order. Its competing phases and elements may have used any of our builds. Put on one zero, their energies agreed within 0.13 meV per atom in nine of ten, but about one magnetic run in fifty ended in another state."}, "notes": ["The moments are spins alone, and a site's is that within a sphere whose radius is about 0.4 of its atom's shortest bond.", "A label such as Pt2 counts that element's sites, in the structure's order.", "The values with spin–orbit coupling rest on a further run, with no atom moved and the spins started along c. All the others leave it out.", "The polarisation is averaged over about 0.1 eV, and is negative since it favours the spin of the negative moments.", "The magnetic orders were compared without spin–orbit coupling, which is strong on Pt, and can change which is lowest.", "r²SCAN+rVV10 can give a metal moments that are too large, or that the real one lacks, and can choose the wrong order."], "caution": "Some of these results are doubtful; see the notes after them.", "structure": {"cell": {"a": 14.583, "c": 7.833}, "sites": [["Pt", "3a", 0, 0, 0], ["Pt", "9e", 0.5, 0, 0], ["O", "6c", 0, 0, 0.4259], ["O", "18f", 0.0263, 0.4927, 0.4534], ["F", "18f", 0.0246, 0.2915, 0.292], ["F", "18f", 0.0333, 0.9159, 0.8606], ["F", "18f", 0.0728, 0.5773, 0.8019], ["F", "18f", 0.087, 0.8746, 0.4651]], "relaxed_in": "r²SCAN+rVV10", "starting_structure": "a calculated one from the Materials Project"}, "values": {"magnetic_order": "ferrimagnetic", "kind_of_order_is_decided_in_this_method": false, "net_moment_μB_per_formula_unit": 0.0, "site_moments_μB": {"Pt2": 0.5, "Pt1": 0.52, "O2": -0.38, "O1": -0.43, "F2": 0.12, "F4": 0.14, "F3": 0.09, "F1": 0.13}, "spin_polarisation_at_fermi_level_percent": -100, "whole_band_gap_of_the_insulating_spin_eV": 2.11, "with_spin_orbit": {"sizes_of_spin_moments_μB": {"Pt": 0.35, "O": 0.4}, "net_spin_moment_μB_per_formula_unit": 0.43}, "without_it_on_the_same_k_points": {"sizes_of_spin_moments_μB": {"Pt": 0.5, "O": 0.39}, "net_spin_moment_μB_per_formula_unit": 0.0}, "list_of_orders_from_another_structure_or_filling": [{"order": "spins opposed in 2/3 of the Pt2–Pt2 pairs at 4.95 Å and 1/3 of the Pt1–Pt2 pairs at 4.95 Å", "energy_meV_per_magnetic_atom": -80}, {"order": "spins opposed in 2/3 of the Pt2–Pt2 pairs at 4.95 Å and 2/3 of the Pt1–Pt2 pairs at 4.95 Å", "energy_meV_per_magnetic_atom": -67}, {"order": "spins opposed in none of the Pt2–Pt2 pairs at 4.95 Å and all of the Pt1–Pt2 pairs at 4.95 Å", "energy_meV_per_magnetic_atom": -63}, {"order": "spins opposed in all of the Pt2–Pt2 pairs at 4.95 Å and none of the Pt1–Pt2 pairs at 4.95 Å", "energy_meV_per_magnetic_atom": -55}, {"order": "parallel spins (0.3 μB on Pt)", "energy_meV_per_magnetic_atom": 0}]}, "ground_state": {"method": "r²SCAN+rVV10", "program": "dft", "energy_above_hull_meV_per_atom": 0}, "notes_on_the_results": {"notes": ["By their coarse meshes of k-points, the list's energies can be several meV off.", "The runs in the list of orders had another structure, spin state or filling of the orbitals than the ground state, so their energies don't measure the coupling of its spins.", "The crystal's relaxation moved far from the starting structure.", "The crystal's relaxation began in space group Ia-3 with 36 atoms in the primitive cell, and didn't keep that symmetry.", "The magnetic order is undecided, since the states that were compared may fill their orbitals differently. The values are for the one that ends lowest. The sites' moments are cancelled by an opposed spin that is spread over the other atoms and between them.", "This is the lowest state found from 18 collinear starts. The list's distances and energies, per Pt, are from rougher runs with fewer k-points, on one structure close to the final one. With the two compared states relaxed and with the full k-points, the best other state whose large spins aren't parallel lies 8.4 meV per Pt higher. The list leaves out further states, from −40 up.", "The starting structure's symmetry leaves electrons in a partly filled degenerate level, so strains that split it were tried too, and led to this state.", "Parallel spins gain 66 meV per Pt on leaving the crystal's symmetry, under which the electrons share a degenerate level's orbitals equally. That comes from filling some of those orbitals rather than others, together with the distortion, and mostly from the filling if the atoms hardly move.", "The list has an opposed order 80 meV per Pt below parallel spins, and no final run has, so they probably reached different fillings of the orbitals. So the order is in doubt, and the final runs' difference needn't be a coupling of the spins.", "It is a half-metal, with its gap in the spin of the positive moments. The crystal's O₂ or O₃ groups have unpaired electrons, which r²SCAN+rVV10 spreads into a band. The superoxides of K, Rb and Cs are really insulators (Kováčik et al., 2012, arXiv:1206.1423), and this crystal may well be one too.", "Its states at the Fermi level have no value with spin–orbit coupling, since the ground state and the further runs with it and without it don't all have the same net moment, which may or may not be the coupling's doing."]}}